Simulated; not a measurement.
{"formula": "HfPdAg", "space_group": "Cmcm", "property": "electric field gradients and quadrupole couplings", "method": {"name": "r²SCAN", "program": "our DFT code", "known_error": "In our tests on 74 crystals, 83 quadrupole couplings of various elements lay typically 10% from the measured ones, and within 25% four times in five, though small ones can be far off."}, "notes": ["The gradients are for atoms at rest. Vzz is the tensor's principal value of largest size. A coupling is the size of eQVzz/h, for the isotope's tabulated quadrupole moment Q (Stone, IAEA, INDC(NDS)-0833, 2021).", "Spin–orbit coupling is left out, which can move the gradients at and beside Hf. In our tests it moved some heavy elements' by next to nothing, and Bi's in Bi₂Se₃ by over half.", "The gradient at Pd is what is left of large parts that cancel. In our repeats of gradients over 0.3 × 10²¹ V/m² that passed our other checks, our DFT code's and VASP's sizes differed by over a quarter at 3 of 36 sites of Pd and 12 of 55 of Pt."], "caution": "Some of these results are doubtful; see the notes after them.", "structure": {"cell": {"a": 4.907, "b": 8.745, "c": 4.907}, "sites": [["Hf", "4c", 0, 0.24, 0.25], ["Pd", "4c", 0, 0.9028, 0.25], ["Ag", "4c", 0, 0.5737, 0.25]], "relaxed_in": "r²SCAN", "starting_structure": "a calculated one from the Alexandria database"}, "values": {"sites": {"Hf": {"Vzz_1e21_V_per_m2": 5.18, "asymmetry": 0.14, "Vzz_axis": "along b (along its bonds to Ag and Pd)", "isotope": "177Hf", "quadrupole_coupling_size_MHz": 422, "highest_NQR_line_MHz": 90.3}, "Pd": {"Vzz_1e21_V_per_m2": -7.35, "asymmetry": 0.33, "isotope": "105Pd", "quadrupole_coupling_size_MHz": 117, "highest_NQR_line_MHz": 34.5}, "Ag": {"Vzz_1e21_V_per_m2": -4.33, "asymmetry": 0.22}}}, "ground_state": {"method": "r²SCAN", "program": "our DFT code", "energy_above_hull_meV_per_atom": 0, "magnetic_order": "none"}, "notes_on_the_results": {"notes": ["At Pd and Ag, a coarser mesh of k-points may change the gradient by up to a quarter, or by 0.04 × 10²¹ V/m² where it is small."]}, "run_times": {"this_property": ["Our DFT code, r²SCAN single point with electric field gradients (6 atoms, 3,888 k-points): 26 s on 16 vCPUs (Intel Xeon).", "Our DFT code, r²SCAN single point with electric field gradients (6 atoms, 1,800 k-points): 23 s on 4 vCPUs (AMD EPYC).", "Together these used 8.5 vCPU-minutes."]}}